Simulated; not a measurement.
{"formula": "W2O3I4", "space_group": "P2/m", "property": "one free layer's structure and bands, and the energy to peel it off the crystal", "method": {"name": "r²SCAN+U+rVV10 (U = 3 eV on W)", "program": "dft", "known_error": "Layers with moments or a Hubbard U are all but untested against measurement, and in our tests of r²SCAN+rVV10 on others its exfoliation energies lay within the wide scatter of measurements for three crystals and 35% under the one measurement for a fourth, and of gapless layers only graphene has been compared, whose work function it put 0.3 eV too low."}, "notes": ["The layer's gap and levels depend on the Hubbard U, and on the program: in our tests on three such layers, two programs' gaps differed by 0.03 to 0.5 eV.", "The layer's values leave out spin–orbit coupling.", "The free layer keeps the order of spins that it has within the crystal, and no other was tried.", "The shortest contact between the crystal's layers is I–I.", "The layer was relaxed with about 14 Å of vacuum between its images, keeping its symmetry, and wasn't tested for distortions or unstable vibrations. Its cell is converged to about 0.3% by its stress, with any steps made between relaxations in fixed cells.", "The space group and the ground state are the bulk crystal's, as are the sizes of the errors in the later notes, though their warnings about the method hold for the layer too.", "The remaining notes are on the crystal's structure and ground state.", "The magnetic orders were compared without spin–orbit coupling, which is strong on W, and can change which is lowest.", "r²SCAN+U+rVV10 can choose the wrong magnetic order, or give one to a crystal that really has none.", "A U can give moments to a compound with one d electron that really has none, as it does the metal SrVO₃, and VO₂, whose ions really pair."], "caution": "The crystal's structure or ground state is in some doubt; see the notes after the results.", "values": {"exfoliation_energy_meV_per_Å2": 15.8, "exfoliation_energy_meV_per_atom": 51, "layer_band_gap_eV": 0.0, "layer_work_function_eV": 5.28, "layer_magnetic_order": "antiferromagnetic", "layer_thickness_between_outermost_nuclei_Å": 5.46, "layer_strain_when_freed_percent": 0.0, "layer_spacing_in_the_crystal_Å": 8.21, "shortest_contact_between_layers_Å": 3.96}, "structure": {"free_layer": {"layer_group_in_its_standard_setting": "pmmm", "cell": {"a": 7.621, "b": 15.228, "gamma": 90.0}, "columns": ["element", "x", "y", "height_Å", "moment_within_its_sphere_μB"], "atoms": [["W", 0.0, 0.0, 0.0, -0.45], ["W", 0.0, 0.25, 0.0, -0.4], ["W", 0.0, 0.5, 0.0, -0.45], ["W", 0.0, 0.75, 0.0, -0.4], ["W", 0.5, 0.0, 0.0, 0.45], ["W", 0.5, 0.25, 0.0, 0.4], ["W", 0.5, 0.5, 0.0, 0.45], ["W", 0.5, 0.75, 0.0, 0.4], ["O", 0.0, 0.1199, -0.001, 0.06], ["O", 0.0, 0.6199, -0.001, 0.06], ["O", 0.5, 0.1199, -0.001, -0.06], ["O", 0.5, 0.6199, -0.001, -0.06], ["O", 0.25, 0.25, 0.0, 0.0], ["O", 0.25, 0.75, 0.0, 0.0], ["O", 0.75, 0.25, 0.0, 0.0], ["O", 0.75, 0.75, 0.0, 0.0], ["O", 0.0, 0.3801, 0.001, 0.06], ["O", 0.0, 0.8801, 0.001, 0.06], ["O", 0.5, 0.3801, 0.001, -0.06], ["O", 0.5, 0.8801, 0.001, -0.06], ["I", 0.0, 0.2499, -2.732, -0.01], ["I", 0.0, 0.7499, -2.732, -0.01], ["I", 0.5, 0.2499, -2.732, 0.01], ["I", 0.5, 0.7499, -2.732, 0.01], ["I", 0.25, 0.4998, -2.054, 0.0], ["I", 0.25, 0.9998, -2.054, 0.0], ["I", 0.75, 0.4998, -2.054, 0.0], ["I", 0.75, 0.9998, -2.054, 0.0], ["I", 0.25, 0.0002, 2.054, 0.0], ["I", 0.25, 0.5002, 2.054, 0.0], ["I", 0.75, 0.0002, 2.054, 0.0], ["I", 0.75, 0.5002, 2.054, 0.0], ["I", 0.0, 0.2501, 2.732, -0.01], ["I", 0.0, 0.7501, 2.732, -0.01], ["I", 0.5, 0.2501, 2.732, 0.01], ["I", 0.5, 0.7501, 2.732, 0.01]], "relaxed_in": "r²SCAN+U+rVV10 (U = 3 eV on W)"}, "bulk_crystal": {"cell": {"a": 7.614, "b": 3.81, "c": 8.823, "beta": 111.54}, "sites": [["W", "1a", 0, 0, 0], ["W", "1d", 0.5, 0, 0], ["O", "1b", 0, 0.5, 0], ["O", "2m", 0.2599, 0, 0.9996], ["I", "2m", 0.1406, 0, 0.3327], ["I", "2n", 0.3943, 0.5, 0.7492]], "relaxed_in": "r²SCAN+U+rVV10 (U = 3 eV on W)", "starting_structure": "a calculated one from the Open Quantum Materials Database"}}, "ground_state": {"method": "r²SCAN+U+rVV10", "program": "dft", "energy_above_hull_meV_per_atom": 57, "magnetic_order": "antiferromagnetic"}, "notes_on_the_results": {"notes": ["The layer's bands touch or nearly do, so in this method any gap is under 0.05 eV.", "The cell given is the layer's magnetic one, with 4 times the area of its chemical cell.", "Its electrons with a Hubbard U keep the orbitals that they fill in the crystal.", "The remaining notes are on the crystal's structure and ground state.", "The crystal's relaxation began in space group C2/m with 18 atoms in the primitive cell, and ended within 0.03 Å of the higher symmetry of space group P2/m.", "A U works against bonds between atoms of Mo or W, and favours moments in their place. In this crystal, atoms of Mo or W have moments, and their polyhedra share edges or faces. Not all such neighbours really bond. But if these do, their moments, their couplings and the gap may be false, and a form with shorter bonds may be more stable. An oxide may also seem much more stable than it is: of 36 with such moments, the U lowered the energy above the hull in 28, and by over 100 meV per atom in 11.", "The crystal comes out as a metal with its U, which suits insulators: a U favours moments, and an order of charges or orbitals that would open a gap can be missed.", "Spin–orbit coupling takes the ground state's density of states at the Fermi level from 0.08 to 0.10 per eV per atom."]}, "run_times": {"this_property": ["r²SCAN+U+rVV10 single point, 11 runs (36 atoms, spin-polarised): from 2.1 min to 7.3 min (both of those: 256 k-points) on 16 vCPUs, summing to 50 min.", "r²SCAN+U+rVV10 relaxation in a fixed cell, 3 runs (36 atoms, 32 k-points, spin-polarised, cell with vacuum): from 2.9 min to 12 min (both of those: 4 steps) on 16 vCPUs, summing to 20 min.", "r²SCAN+U+rVV10 single point with band energies (36 atoms, 32 k-points, bands at 73 k-points, spin-polarised, cell with vacuum): 7.4 min on 16 vCPUs (AMD EPYC).", "Together these used 21 vCPU-hours."]}}